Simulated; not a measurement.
{"formula": "AgVP2S6", "space_group": "P2/c", "property": "electric field gradients and quadrupole couplings", "method": {"name": "r²SCAN+rVV10", "program": "dft", "known_error": "In our tests on 74 crystals, none a known magnet or with a U, 83 quadrupole couplings lay typically 10% from the measured ones, but small ones can be far off, and in four salts with nearly degenerate d orbitals Fe's Mössbauer splittings were mostly 1.6 to 3 times too large."}, "notes": ["The gradients are for atoms at rest. Vzz is the tensor's principal value of largest size. A coupling is the size of eQVzz/h, for the isotope's tabulated quadrupole moment Q (Stone, IAEA, INDC(NDS)-0833, 2021). A site's number counts its element's sites in the structure's order.", "The gradients are those of the magnetic state, whose order, uneven filling of the orbitals or slight distortion can give a site a gradient or an asymmetry that the structure's symmetry forbids. Where it makes a site's atoms differ, the largest is given. An NQR line leaves out the hyperfine field of that order, which would split it.", "The remaining notes are on the crystal's structure and ground state.", "Without a U, the gap in r²SCAN+rVV10 of a compound with moments on an open d shell can be several times too narrow.", "r²SCAN+rVV10 can choose the wrong magnetic order, or give one to a crystal that really has none."], "caution": "Some of these results are doubtful; see the notes after them.", "structure": {"cell": {"a": 6.767, "b": 10.647, "c": 5.929, "beta": 106.62}, "sites": [["Ag", "2e", 0, 0.0641, 0.25], ["V", "2e", 0, 0.4183, 0.25], ["P", "4g", 0.1705, 0.2529, 0.8003], ["S", "4g", 0.2284, 0.421, 0.991], ["S", "4g", 0.2402, 0.2694, 0.4882], ["S", "4g", 0.2826, 0.1023, 0.9851]], "relaxed_in": "r²SCAN+rVV10", "starting_structure": "a measured one from the Crystallography Open Database"}, "values": {"sites": {"Ag": {"Vzz_1e21_V_per_m2": 3.85, "asymmetry": 0.13}, "V": {"Vzz_1e21_V_per_m2": -5.7, "asymmetry": 0.4, "Vzz_axis": "at 74° to its shortest bond (to S)", "isotope": "51V", "quadrupole_coupling_size_MHz": 7.16, "highest_NQR_line_MHz": 1.51}, "P": {"Vzz_1e21_V_per_m2": 2.7, "asymmetry": 0.88}, "S1": {"Vzz_1e21_V_per_m2": 15.5, "asymmetry": 0.09, "isotope": "33S", "quadrupole_coupling_size_MHz": 26.0, "highest_NQR_line_MHz": 13.0}, "S2": {"Vzz_1e21_V_per_m2": 16.4, "asymmetry": 0.04, "isotope": "33S", "quadrupole_coupling_size_MHz": 27.5, "highest_NQR_line_MHz": 13.7}, "S3": {"Vzz_1e21_V_per_m2": 17.2, "asymmetry": 0.29, "isotope": "33S", "quadrupole_coupling_size_MHz": 28.9, "highest_NQR_line_MHz": 14.6}}}, "ground_state": {"method": "r²SCAN+rVV10", "program": "dft", "energy_above_hull_meV_per_atom": 0, "magnetic_order": "antiferromagnetic"}, "notes_on_the_results": {"notes": ["By Löwdin's projections, V's d orbitals hold 3.64 electrons, and dxy + dx²−y² − (dxz + dyz)/2 − dz² is −0.48, with z along the axis of Vzz. These counts move charge from anions to cations, so they compare only between sites with like neighbours, and to about 0.03 electron. A positive imbalance makes Vzz more positive, but uneven p orbitals, which aren't counted, often outweigh it.", "Where the asymmetry is near 1, Vzz's sign and axis say little.", "The remaining notes are on the crystal's structure and ground state.", "Against the structure on which the magnetic orders were first compared, the lowest one's relaxation strains the crystal by up to 1.5% and shifts atoms by up to 0.13 Å."]}, "run_times": {"this_property": ["r²SCAN+rVV10 single point with electric field gradients (20 atoms, 100 k-points, spin-polarised): 67 s on 16 vCPUs (AMD EPYC).", "r²SCAN+rVV10 single point (20 atoms, 100 k-points, spin-polarised): 44 s on 16 vCPUs (AMD EPYC).", "Together these used 30 vCPU-minutes."]}}